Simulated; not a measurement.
{"formula": "Mg3TiZn8", "space_group": "P3m1", "property": "magnetic moments under pressure", "method": {"name": "r²SCAN, from cells of slightly less and more volume with the shape and atoms relaxed, at 0 K", "program": "dft", "known_error": "In our tests of r²SCAN on three strongly magnetic metals, the net moment's fall with pressure was within 12% of the measured one in two of them, but three times too small in YFe₂, and in 29 crystals whose d ln m/d ln V was 1 or more, another meta-GGA found no magnetic order in half, and typically differed by a factor of two in the rest."}, "notes": ["The remaining notes are on the crystal's structure and ground state.", "r²SCAN can give a metal moments that are too large, or that the real one lacks, and can choose the wrong order."], "caution": "The crystal's structure or ground state is in some doubt; see the notes after the results.", "structure": {"cell": {"a": 5.106, "c": 8.347}, "sites": [["Mg", "1a", 0, 0, 0], ["Mg", "1a", 0, 0, 0.3814], ["Mg", "1b", "1/3", "2/3", 0.5142], ["Ti", "1b", "1/3", "2/3", 0.8853], ["Zn", "1c", "2/3", "1/3", 0.4364], ["Zn", "1c", "2/3", "1/3", 0.9398], ["Zn", "3d", 0.4959, 0.5041, 0.1881], ["Zn", "3d", 0.836, 0.164, 0.6947]], "relaxed_in": "r²SCAN", "starting_structure": "a calculated one, made by putting other elements into a structure from the Materials Project or the Crystallography Open Database and relaxing it with the learned potential PET-OMat"}, "values": {"log_moment_slope_with_log_volume": 2.01, "hydrostatic_bulk_modulus_GPa": 82.8}, "ground_state": {"method": "r²SCAN", "program": "dft", "energy_above_hull_meV_per_atom": 32, "magnetic_order": "antiferromagnetic"}, "notes_on_the_results": {"notes": ["With 2% less and more volume (steps of 0.02 in ln V), and the shape and atoms relaxed, in the same magnetic order, the pressure changes by +1.73 and −1.58 GPa, which is a bulk modulus of 82.8 GPa. Each 1% of volume changes a by 0.33% and c by 0.34%.", "The integral of the spin density's size, which is 0.16 μB per atom, changes by −4.04% when squeezed and by +3.98% when stretched, so d ln m/d ln V is 2.01.", "The remaining notes are on the crystal's structure and ground state.", "In its magnetic order, a distortion strains the crystal by up to 0.4% and shifts atoms by up to 0.01 Å, which is averaged out in the structure that is given."]}, "run_times": {"this_property": ["r²SCAN relaxation in a fixed cell, 7 runs (24 atoms, 240 k-points, spin-polarised): from 2.8 min (1 step) to 6.1 min (3 steps) on 16 vCPUs (Intel Xeon), summing to 32 min."]}}